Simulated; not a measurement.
{"formula": "KBr2F11", "space_group": "I4/mcm", "property": "orbital make-up of the electronic states", "method": {"name": "r²SCAN, with Löwdin's projections of the states", "program": "our DFT code", "known_error": "In our tests on 61 crystals, our DFT code and VASP agreed within 0.05 eV on a centre and 1 point on a share nine times in ten, but another choice of orbitals often changes a share by 10 to 60% of itself, and typically moves a centre by 0.1 eV, or by 0.3 for an early metal's d and 0.7 for a metal's p."}, "notes": ["Our DFT code projects the states on free atoms' orbitals, made orthogonal by Löwdin's method, and our own script averages over energy, so counts and shares are approximate.", "A shell's centre is the mean energy of the middle 80% of its filled states, over all its element's atoms, and its marks are the means around their 10% and 90% points. Its count includes its share of the bonds, so a formally empty shell has one too.", "What a shell has below the lowest energy that is counted, as in the 2s bands of N, O and F, is left out, so its count can be short.", "Energies are from the valence-band top, and states are counted down to −12 eV, or −17 for K 3p. A shell may have gaps between its marks, so its centre is a mean and needn't be a level. Weight in a distant band can pull a mark far out, and the centre too.", "The shares of the highest filled and the lowest empty state are means over any states that are degenerate with them. Those within 0.3 eV can differ, since a flatter band nearby can outweigh that state.", "The rest of the states lies in shells that aren't named, such as most elements' outer s, or in no orbital, as between the atoms. Most metals' empty p shells aren't projected on, so their neighbours' counts and shares take in part of that weight.", "These states are calculated without spin–orbit coupling, which would split Br 4p.", "The remaining notes are on the crystal's structure and ground state.", "The gap of a halide in r²SCAN is typically 25 to 35% too narrow, by our tests."], "structure": {"cell": {"a": 9.53, "c": 10.831}, "sites": [["K", "4a", 0, 0, 0.25], ["Br", "8h", 0.1621, 0.6621, 0], ["F", "4d", 0, 0.5, 0], ["F", "8h", 0.2917, 0.7917, 0], ["F", "32m", 0.0747, 0.2323, 0.3801]], "relaxed_in": "r²SCAN", "starting_structure": "a calculated one from the Alexandria database"}, "values": {"filled_shells": {"K 3p": {"electrons_per_atom": 6.0, "centre_eV": -10.17, "lower_mark_eV": -10.2, "upper_mark_eV": -10.1}, "Br 4p": {"electrons_per_atom": 2.1, "centre_eV": -7.39, "lower_mark_eV": -7.7, "upper_mark_eV": -5.7}, "F 2p": {"electrons_per_atom": 5.4, "centre_eV": -2.91, "lower_mark_eV": -6.1, "upper_mark_eV": -1.4}}, "shares_within_0.3_eV_of_the_valence_band_top_percent": {"F 2p": 81, "the rest": 18}, "shares_within_0.3_eV_of_the_conduction_band_bottom_percent": {"Br 4p": 47, "F 2p": 42, "the rest": 11}, "shares_of_the_highest_filled_state_percent": {"F 2p": 81, "the rest": 18}, "shares_of_the_lowest_empty_state_percent": {"Br 4p": 47, "F 2p": 41, "the rest": 11}}, "ground_state": {"method": "r²SCAN", "program": "our DFT code", "energy_above_hull_meV_per_atom": 11, "magnetic_order": "none"}, "notes_on_the_results": {"notes": ["The highest energy at which K 3p holds most of the states is −10.10 eV, and the next band begins 2.35 eV above that."]}, "run_times": {"this_property": ["Our DFT code, r²SCAN single point with density of states (28 atoms, 4×4×4 k-mesh, 9×9×9 k-mesh for the density of states): 29 s on 16 vCPUs (Intel Xeon)."]}}